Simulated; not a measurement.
{"formula": "KZr(HPO4)(PO4)", "space_group": "P2/c", "property": "point defect", "of": {"defect": "O vacancy", "site": ["O", "4g", 0.2548, 0.2913, 0.2142]}, "method": {"name": "DD-RSH-CAM supercell at one k-point, with the atoms held where r²SCAN left them after a search in PBEsol, and corrected for its size", "program": "VASP 6.6.1, with our DFT code for the band gap and the permittivities, and pydefect 0.10.1 for the correction", "known_error": "Seven anion vacancies' levels were 0.2 eV from measured ones on average."}, "notes": ["VASP then ran DD-RSH-CAM on three of the defect's structures and on the perfect cell, with the atoms held. Those are the states that were stable in r²SCAN or might become so, and the hybrid hasn't tested any other charge. The valence-band top is the perfect cell's highest level, moved by r²SCAN's step from its k-point to the true top, and the gap of 9.1 eV is DD-RSH-CAM's by our DFT code. DD-RSH-CAM's share of exact exchange falls from 100% at short range to 38% at long range, which is the inverse of the crystal's electronic permittivity, and is half way between at 0.4 Å. Where a band edge is made of d levels whose shell isn't full, DD-RSH-CAM's gap can be far too wide: by 1 to 3 eV in the monoxides from MnO to NiO (Liu et al., 2020, J. Phys.: Condens. Matter 32, 015502). In our tests it is 0.7 eV too wide in TiO₂, whose shell is empty, and in LiCoO₂, whose cobalt has no moment, it is 6.5 eV where HSE06 gives 4.2.", "Only the nearest neighbours are listed, so longer bonds may be left out.", "The remaining notes are on the crystal's structure and ground state.", "The gap in r²SCAN is typically 20 to 30% too narrow, by our tests."], "caution": "Some of these results are doubtful; see the notes after them.", "structure": {"cell": {"a": 9.278, "b": 5.382, "c": 16.589, "beta": 114.28}, "sites": [["K", "2e", 0, 0.0244, 0.25], ["K", "2f", 0.5, 0.9381, 0.25], ["Zr", "4g", 0.2527, 0.2256, 0.4982], ["H", "4g", 0.2528, 0.4634, 0.2425], ["P", "4g", 0.1627, 0.2733, 0.111], ["P", "4g", 0.3347, 0.2747, 0.8847], ["O", "4g", 0.0126, 0.2408, 0.4098], ["O", "4g", 0.1942, 0.4925, 0.5698], ["O", "4g", 0.2263, 0.0418, 0.0839], ["O", "4g", 0.254, 0.296, 0.7846], ["O", "4g", 0.2548, 0.2913, 0.2142], ["O", "4g", 0.2639, 0.0554, 0.9161], ["O", "4g", 0.3126, 0.4857, 0.4285], ["O", "4g", 0.4874, 0.2223, 0.5865]], "relaxed_in": "r²SCAN", "starting_structure": "a calculated one from the Materials Project"}, "values": {"host_band_gap_eV": 9.1, "stable_charges": [2, 0], "further_charges_may_be_stable": true, "transition_levels": [{"charges": "+2/0", "above_valence_band_eV": 5.2, "below_conduction_band_eV": 3.9}]}, "ground_state": {"method": "r²SCAN", "program": "our DFT code", "energy_above_hull_meV_per_atom": 5, "magnetic_order": "none"}, "notes_on_the_results": {"notes": ["Charges from +2 to 0 were calculated, in a supercell of 104 atoms whose images lie 10.7 Å apart. There, at one mean-value k-point, away from Γ, VASP relaxed eight defect structures with PBEsol, and then, with r²SCAN, the best at each charge that the defect held. A relaxation stops, often at its first step in the second functional, once it is predicted to gain under 4 meV more in the first or 8 meV in the second, and that gain is counted. One that runs out of steps may have up to 50 meV left. The size correction (after Kumagai and Oba) uses a static permittivity of 7.7 to 8.5 by axis. Of three sites it is on the one that is lowest at a charge of +2, by 1.11 and 1.42 eV in PBEsol. Its other charges were started only there, and on another site its levels may differ. Of the eight sites that O has, only three were calculated.", "As the Fermi level rises through the gap, the defect's charge goes from +2 to 0. (+2/0) lies 5.20 eV above the valence-band top and 3.90 eV below the conduction-band bottom. It takes more than one electron at once (negative U), and there the charge +1 lies 0.18 eV higher. No negative state was found to be stable in the gap.", "Counting from the valence-band top, the study from r²SCAN's energies, in HSE06's gap of 6.2 eV, has (+2/0) at 3.09 eV. That puts (+2/0) 3.09 eV below HSE06's conduction-band bottom.", "At a charge of +2, one P atom nearby moves 1.1 Å away from the site, and then has 4 O at 1.50 to 1.69 Å. At a charge of 0, its nearest H (at first 1.04 Å away) moves about 0.4 Å outwards.", "At a charge of 0, DD-RSH-CAM leaves a force of 1.8 eV/Å, net of any in the perfect cell, on an atom, so that state might gain up to some tenths of an eV by relaxing.", "No run was made at a negative charge, since the search stops where PBEsol shows no level of the defect's own for more electrons, so such a state isn't ruled out."]}, "run_times": {"this_property": ["Our DFT code, r²SCAN DFPT permittivity and Born charges with their ground state (52 atoms, 12 k-points, further k-points of its own for the field's response): 2.5 min on 16 vCPUs (Intel Xeon).", "Our DFT code, RPA@r²SCAN dielectric matrix at one q-point with its ground state (52 atoms, 2 k-points, 3,150 empty bands, 100 eV screening cutoff): 8.5 min on 16 vCPUs (Intel Xeon).", "Our DFT code, DD-RSH-CAM single point (52 atoms, 8 k-points): 95 s on 32 vCPUs (AMD EPYC).", "Our DFT code, DD-RSH-CAM's screened stand-in single point with band energies (52 atoms, 8 k-points, bands at 3 k-points): 2.3 min on 32 vCPUs (AMD EPYC).", "Our DFT code, r²SCAN single point (52 atoms, 12 k-points): 11 s on 16 vCPUs (AMD EPYC).", "Our DFT code, HSE06 single point with band energies (52 atoms, 8 k-points, bands at 3 k-points): 2.7 min on 32 vCPUs (AMD EPYC).", "Our DFT code, r²SCAN single point with band energies (52 atoms, 30 k-points, bands at 4 k-points): 17 s on 16 vCPUs (AMD EPYC).", "Our DFT code, r²SCAN DFPT Γ-point phonons, permittivity and Born charges with their ground state (52 atoms, 12 k-points, further k-points of its own for the field's response): 2.7 min on 16 vCPUs (AMD EPYC).", "pydefect, finite-size charge corrections, 10 runs: 2 to 3 s each on 4 vCPUs (AMD EPYC), summing to 23 s.", "Its runs, timed or not, include those on the perfect crystal, and the semilocal search for the defect's structures."]}}